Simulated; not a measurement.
{"formula": "Ca6Ga2Bi", "space_group": "Immm", "property": "electric field gradients and quadrupole couplings", "method": {"name": "r²SCAN", "program": "dft", "known_error": "In our tests on 74 crystals, none a known magnet or with a U, 83 quadrupole couplings lay typically 10% from the measured ones, but small ones can be far off, and in four salts with nearly degenerate d orbitals Fe's Mössbauer splittings were mostly 1.6 to 3 times too large."}, "notes": ["The gradients are for atoms at rest. Vzz is the tensor's principal value of largest size. A coupling is the size of eQVzz/h, for the isotope's tabulated quadrupole moment Q (Stone, IAEA, INDC(NDS)-0833, 2021, and for Bi arXiv:2503.19488). A site's number counts its element's sites in the structure's order. The gradients are calculated with harder PAW data than usual, which can change the gradients at elements other than Bi by about a tenth.", "Spin–orbit coupling is left out, which can move the gradients at and beside Bi. In our tests it moved some heavy elements' by next to nothing, and Bi's in Bi₂Se₃ by over half.", "The gradients are those of the magnetic state, whose order, uneven filling of the orbitals or slight distortion can give a site a gradient or an asymmetry that the structure's symmetry forbids. Where it makes a site's atoms differ, the largest is given. An NQR line leaves out the hyperfine field of that order, which would split it."], "caution": "Some of these results are doubtful; see the notes after them.", "values": {"sites": {"Ca1": {"Vzz_1e21_V_per_m2": 1.86, "asymmetry": 0.87, "isotope": "43Ca", "quadrupole_coupling_size_MHz": 1.84, "highest_NQR_line_MHz": 0.361}, "Ca2": {"Vzz_1e21_V_per_m2": 1.09, "asymmetry": 0.63, "isotope": "43Ca", "quadrupole_coupling_size_MHz": 1.08, "highest_NQR_line_MHz": 0.221}, "Ca3": {"Vzz_1e21_V_per_m2": -3.8, "asymmetry": 0.3, "isotope": "43Ca", "quadrupole_coupling_size_MHz": 3.75, "highest_NQR_line_MHz": 0.796}, "Ga1": {"Vzz_1e21_V_per_m2": 12.2, "asymmetry": 0.18, "isotope": "69Ga", "quadrupole_coupling_size_MHz": 50.4, "highest_NQR_line_MHz": 25.3}, "Ga2": {"Vzz_1e21_V_per_m2": -5.42, "asymmetry": 0.15, "isotope": "69Ga", "quadrupole_coupling_size_MHz": 22.4, "highest_NQR_line_MHz": 11.2}, "Bi1": {"Vzz_1e21_V_per_m2": -4.29, "asymmetry": 0.6, "Vzz_axis": "along a", "isotope": "209Bi", "quadrupole_coupling_size_MHz": 43.8, "highest_NQR_line_MHz": 7.09}, "Bi2": {"Vzz_1e21_V_per_m2": -26.1, "asymmetry": 0.55, "Vzz_axis": "along a", "isotope": "209Bi", "quadrupole_coupling_size_MHz": 266, "highest_NQR_line_MHz": 43.3}}}, "structure": {"cell": {"a": 9.889, "b": 10.238, "c": 11.208}, "sites": [["Ca", "8l", 0, 0.2944, 0.2404], ["Ca", "8m", 0.1861, 0, 0.1669], ["Ca", "8n", 0.2765, 0.3172, 0], ["Ga", "4g", 0, 0.1572, 0], ["Ga", "4i", 0, 0, 0.3867], ["Bi", "2b", 0, 0.5, 0.5], ["Bi", "2d", 0.5, 0, 0.5]], "relaxed_in": "r²SCAN", "starting_structure": "a calculated one from the Alexandria database"}, "ground_state": {"method": "r²SCAN", "program": "dft", "energy_above_hull_meV_per_atom": 59, "magnetic_order": "ferromagnetic", "kind_of_order_is_decided_in_this_method": false}, "notes_on_the_results": {"notes": ["By Löwdin's projections, Bi1's p orbital along the axis of Vzz holds 1.40 electrons, and the two across it 1.39 each on average; Bi2's p orbital along the axis of Vzz holds 1.42 electrons, and the two across it 1.28 each on average. These counts move charge from anions to cations, so they compare only between sites with like neighbours, and to about 0.03 electron. In our tests an imbalance of under 0.2 electron followed the gradient poorly.", "At Ca1, Ca2, Ca3, Ga1 and Ga2, a coarser mesh of k-points may change the gradient by up to a quarter, or by 0.04 × 10²¹ V/m² where it is small.", "Where the asymmetry is near 1, Vzz's sign and axis say little.", "The remaining notes are on the crystal's structure and ground state.", "The magnetic order is undecided, since a rougher run with opposed spins, which are slight within the atomic spheres, ended near or below parallel spins and wasn't followed up. DFT often gives a metal weak moments that the real one lacks, so this one's may not be real."]}, "run_times": {"this_property": ["r²SCAN single point with electric field gradients, 2 runs (18 atoms, spin-polarised, 800 eV cutoff): 2.6 min (192 k-points) and 9.8 min (7×7×7 k-mesh) on 16 vCPUs.", "r²SCAN single point (18 atoms, 192 k-points, spin-polarised): 86 s on 16 vCPUs (AMD EPYC).", "Together these used 3.7 vCPU-hours."]}}